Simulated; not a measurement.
{"material": "amorphous Ge₅Se₆₃S₃₂", "nominal_atomic_percent": {"Ge": 5.0, "S": 32.0, "Se": 63.0}, "how_its_cells_were_made": "A learned potential (a NEP) cooled 6 melts of about 100 atoms (starting temperature 1200 K) at 0.7 K/ps, under 0.3 GPa, and another, PET-MAD, annealed them. VASP, in r²SCAN+rVV10 without spin, then relaxed each glass's atoms and volume at 0 K. The melts were cooled under a load, which was chosen to bring six trial glasses near their measured densities. So fast a quench leaves more disorder than a real glass has, and the composition may really crystallise or unmix.", "cell": "Number 4 of 6. One cell's values scatter about the glass's.", "atoms_in_the_cell": {"Ge": 5, "S": 32, "Se": 63}, "structure": {"method": "A learned potential's quench, last relaxed in r²SCAN+rVV10 by our DFT code.", "cubic_cell_side_angstrom": 14.359, "positions_angstrom": {"Ge": [[8.29, 2.47, 4.69], [7.53, 9.23, 12.66], [5.93, 7.33, 0.68], [11.34, 8.9, 1.19], [11.78, 5.19, 10.07]], "S": [[0.46, 10.65, 8.64], [13.21, 12.31, 5.58], [1.02, 5.28, 13.31], [9.86, 7.33, 1.98], [6.75, 9.38, 0.41], [12.54, 7.24, 10.54], [13.5, 2.37, 2.06], [6.37, 11.99, 5.15], [2.01, 0.34, 7.04], [12.13, 3.99, 11.94], [7.97, 14.02, 0.8], [5.58, 2.11, 10.24], [11.71, 0.19, 0.13], [8.72, 8.64, 3.01], [5.55, 3.28, 2.78], [3.72, 13.71, 2.37], [11.62, 12.07, 8.64], [1.54, 8.92, 2.81], [6.79, 4.6, 12.85], [1.3, 0.24, 5.19], [9.12, 12.77, 1.94], [8.05, 4.73, 4.39], [3.13, 9.69, 3.79], [4.64, 12.99, 5.64], [13.29, 10.47, 11.96], [3.14, 8.57, 8.89], [2.06, 11.1, 5.0], [10.34, 13.48, 9.3], [0.97, 3.47, 5.85], [14.22, 2.24, 0.16], [3.37, 11.53, 6.46], [10.31, 10.29, 14.17]], "Se": [[7.14, 10.19, 8.11], [6.24, 12.88, 0.01], [9.47, 5.23, 9.43], [9.6, 8.67, 5.14], [14.27, 9.84, 13.93], [4.16, 8.63, 12.35], [7.69, 12.21, 6.88], [8.65, 5.51, 6.4], [2.84, 0.03, 0.47], [3.93, 6.86, 13.85], [4.98, 11.98, 1.75], [9.18, 13.7, 3.94], [10.84, 5.2, 13.35], [4.58, 7.09, 6.2], [2.47, 4.07, 4.21], [0.62, 7.41, 4.18], [13.17, 12.64, 11.83], [6.17, 1.58, 4.08], [2.23, 6.6, 8.47], [6.77, 4.56, 7.79], [2.0, 1.28, 10.78], [8.94, 7.47, 9.91], [12.18, 10.12, 3.06], [11.74, 8.57, 8.95], [3.82, 2.04, 11.84], [6.21, 7.7, 4.65], [11.37, 1.09, 8.98], [10.96, 1.29, 6.69], [4.33, 12.79, 11.24], [7.75, 5.94, 14.32], [6.99, 2.62, 13.77], [4.93, 0.91, 8.61], [4.84, 7.15, 2.77], [13.44, 0.21, 5.21], [5.08, 2.48, 0.79], [8.63, 10.59, 9.85], [8.59, 1.74, 6.91], [12.21, 4.19, 2.19], [1.71, 3.48, 0.04], [13.67, 9.08, 7.63], [2.05, 2.68, 7.5], [11.01, 4.8, 5.47], [11.27, 11.93, 6.4], [12.56, 5.64, 6.86], [0.86, 4.72, 11.2], [12.17, 13.04, 1.7], [13.13, 7.83, 0.01], [10.44, 3.68, 0.7], [6.16, 7.92, 11.2], [2.12, 13.14, 10.83], [0.95, 5.37, 3.05], [1.69, 9.62, 10.17], [13.11, 3.99, 8.52], [7.5, 11.46, 11.75], [2.96, 5.09, 10.12], [11.12, 13.47, 12.68], [0.09, 13.32, 2.16], [11.81, 8.31, 4.53], [4.98, 4.74, 6.38], [1.2, 12.76, 0.14], [10.13, 1.48, 3.48], [9.88, 8.74, 12.54], [5.45, 13.0, 9.18]]}}, "density": {"method": "The volume that VASP's r²SCAN+rVV10 gave after the learned potential's quench.", "known_error": "It was about 4% under the measured density in 32 chalcogenide glasses and films.", "g_per_cm3": 3.57}, "thermal_conductivity": {"method": "Calculated by the harmonic theory of Allen and Feldman, in r²SCAN+rVV10 without spin, by our plane-wave PAW DFT code. That relaxed the cell's atoms again at its volume, to 0.003 eV/Å, and found its force constants by perturbation theory, at 300 eV and Γ. They were interpolated to 4×4×4 wavevectors. The long-ranged forces of the Born charges are left out in this cell, where the filled and empty levels at that k-point, which may be a defect's, lie within 0.5 eV, and the levels there are smeared by 0.05 eV. A mode's diffusivity sums its couplings to the others by the heat flux, and we gave that sum's delta function a Gaussian's standard deviation of 0.42 meV, which is four spacings of the lower half of the modes. The modes have Bose–Einstein statistics, and the structure is frozen at every temperature. Anharmonicity, the long free paths of sound waves, any electrons' heat and a film's interfaces are left out.", "known_error": "It usually reads low, and it failed its check on changes. For about 35 chalcogenide glasses and films at room temperature, it gave a median of about 0.75 of the measured value, and 0.6 to 1.15 for eight in ten. Most bulk selenides read about 0.7, as did Ge₂Sb₂Te₅, the best-measured film, while one laboratory's films and two Te-rich glasses mostly read high. It followed the changes among bulk Ge–Ga–Se glasses, but among like tellurides it did worse than assuming none. Other temperatures are unchecked, and many such glasses soften or crystallise below 600 K.", "cautions": ["Some of these results are doubtful; see the notes after them."], "at_300_k_w_per_m_k": 0.12, "along_x_y_and_z_at_300_k_w_per_m_k": [0.134, 0.11, 0.117], "by_temperature_w_per_m_k": {"100 K": 0.113, "150 K": 0.117, "200 K": 0.119, "250 K": 0.12, "300 K": 0.12, "400 K": 0.121, "500 K": 0.121, "600 K": 0.121}, "notes_on_the_results": {"cautions": ["In this cell, some interpolated modes away from Γ are imaginary, and are left out."]}}, "run_times": ["r²SCAN+rVV10 relaxation, perturbation theory and Allen–Feldman sums in our DFT code (100 atoms): 809 s on 16 vCPUs (AMD EPYC)."]}